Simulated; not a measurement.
{"fragment": "CH2NH2", "formula": "CH4N", "face": "tetragonal MoSi₂(110)", "about": "Part of a network of reactions for the thermal atomic layer deposition of MoSi2 on itself. The slab was cut from the crystal at rev-vdW-DF2's lattice (a = 3.215, c = 7.867 Å), and is 6.8 Å thick, with its lowest 50% of atoms held and Mo and Si outermost. In rev-vdW-DF2 its surface energy is 8% above that of the lowest face that was tried, (112), at chemical potentials midway between those of the film's equilibria with its two neighbouring solids. In rev-vdW-DF2's tests of this slab with Cl, CO and an adatom, a finer k-mesh than the energies' moved an energy of adsorption by up to 0.005 eV (0.2%), a wider cell (where the site was the same) by 0.007 eV (0.3%), and more held layers by 0.04 eV (2.1%), where the percentages are of those energies' mean size. The film is taken to be this form of the crystal, though it may grow in another, or be amorphous.", "method": "Plane-wave PAW DFT. rev-vdW-DF2 made the structures and vibrations, from starts that learned potentials proposed, and r²SCAN+rVV10, optB88-vdW and RPBE are single points on those structures. optB88-vdW is close kin to rev-vdW-DF2, so their agreement shows little, and RPBE has no dispersion, so it binds large fragments too weakly. A star marks what is adsorbed. Each fragment is alone in its cell on a clean face, where a film that grows is crowded and rough. Energies are electronic, with no zero-point energy unless they say so. The slab is Mo28Si56, with its lowest 42 atoms held, in a cell of 1.25 nm² by 22.5 Å, with a dipole correction. Its k-mesh is 2×2 shifted for structures and 3×3 for energies, which are extrapolated from a Gaussian smearing of 0.2 eV. Each energy had a search for lower electronic states. rev-vdW-DF2's also tested for a magnet, and the other methods have spin only where it found one. Free molecules and solids were relaxed in rev-vdW-DF2 too, in cells and meshes of their own, and each method has one cutoff for them and the slab. Atoms count as bonded within 1.22 times the sum of their covalent radii plus 0.1 Å, and hollows of different stacking aren't told apart. Wavenumbers are with the slab held still, so by the reduced mass the stretch of a bond to one of its atoms is too low, by up to about half where that atom is much the lighter.", "search": "The learned potential PET-MAD relaxed 40 starts, which were made by docking it at random sites. It then tried 16 changes to the lowest. Another learned potential relaxed 96 more starts. DFT relaxed 5 of the proposed structures.", "known_errors": ["Against 9 binding energies of H, O and small molecules on Ru, Rh and Ir, derived from measurements, the mean absolute error was 0.33 eV (29% of the mean size) in rev-vdW-DF2, 0.49 (43%) in r²SCAN+rVV10, 0.33 (29%) in optB88-vdW and 0.29 (25%) in RPBE. In rev-vdW-DF2, all of them were too strong. RPBE's error is mostly that of NH₃ and two alkanes, which it binds too weakly or not at all. In rev-vdW-DF2, 7 differences between them of over 0.2 eV (0.61 on average) were 25% off, and 100% had the right sign. So rev-vdW-DF2 missed our pass mark (0.2 eV and 25%, with differences under 50% off and 85% right in sign). Trends between faces are barely tested. No measured case had a halogen, a precursor or a large ligand, or was on Mo or a compound.", "A random 75 early fragments were searched again, about three times as hard and from another seed. In rev-vdW-DF2 that found a state over 0.1 eV lower (3% of a mean formation energy) in 6 of them, by at most 0.8 eV. The larger ones among them had had about 50 to 65 starts on PET-MAD, where later ones have 112."], "formation_energy_eV": {"reaction": "CH4(g) + NH3(g) → CH2NH2* + 1.5 H2(g)", "rev-vdW-DF2": 0.41, "r²SCAN+rVV10": 0.57, "optB88-vdW": 0.36, "RPBE": 1.23, "range": "0.87 eV, 135% of their mean size (0.21 eV without RPBE)", "signs": "agree"}, "in_rev-vdW-DF2": {"bonded": "C to 1 Si; N to 1 Mo", "bonds_to_the_slab_Å": {"C1–Si(s)": [1.96], "N4–Mo(s)": [2.3]}, "own_bonds_Å": {"C1–H2": 1.1, "C1–H3": 1.1, "C1–N4": 1.51, "N4–H5": 1.02, "N4–H6": 1.02}, "bader_charge_e": -0.56, "bader_charges_e": {"C1": -0.29, "H2": 0.01, "H3": 0.01, "N4": -1.02, "H5": 0.37, "H6": 0.37}, "work_function_eV": {"clean": 4.45, "with_it": 3.87}, "d_band_centre_of_the_bonded_atoms_when_clean_eV": -0.11, "largest_move_of_a_slab_atom_Å": 0.45, "poses_and_their_eV_above_it_on_the_structures_mesh": [["C to 1 Si; N to 1 Mo", 0.0], ["C to 1 Si; N to 1 Mo", 0.03], ["C to 1 Mo; N to 1 Mo", 0.19]], "structure_Å": "C1 0.00 0.00 2.29; H2 0.13 -0.96 2.81; H3 0.52 0.78 2.87; N4 -1.47 0.32 2.19; H5 -1.68 1.22 2.63; H6 -2.03 -0.39 2.67; Si(s) 0.68 -0.11 0.45; Mo(s) -2.00 0.40 -0.04"}, "run_times": ["a search for a fragment's poses with the learned potential PET-MAD (90 atoms): 247 s on 16 vCPUs (Intel Xeon).", "relaxations with a learned potential, and not DFT (90 atoms): 13 s on one shared H100.", "rev-vdW-DF2 relaxation of a slab, 6 runs (84 to 90 atoms): 23 to 346 s each on 16 vCPUs (AMD EPYC, Intel Xeon).", "rev-vdW-DF2 single point on a slab, with a search for lower electronic states, 3 runs (84 to 90 atoms): 35 to 324 s each on 16 vCPUs (AMD EPYC, Intel Xeon).", "r²SCAN+rVV10 single point on a slab, with a search for lower electronic states, 2 runs (84 to 90 atoms): 197 to 251 s each on 16 vCPUs (Intel Xeon).", "optB88-vdW single point on a slab, with a search for lower electronic states, 2 runs (84 to 90 atoms): 41 to 63 s each on 16 vCPUs (AMD EPYC, Intel Xeon).", "RPBE single point on a slab, with a search for lower electronic states, 2 runs (84 to 90 atoms): 64 to 101 s each on 16 vCPUs (Intel Xeon).", "rev-vdW-DF2 force constants of an adsorbate by finite differences in the DFT code (90 atoms): 1,211 s on 16 vCPUs (Intel Xeon)."]}